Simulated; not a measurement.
{"formula": "Cu2AgIn", "space_group": "Imm2", "property": "relaxed structure and formation energy", "method": {"name": "r²SCAN", "program": "dft", "known_error": "On alloys and other crystals with few anions or none in our tests, it missed measured formation enthalpies by 0.05 eV per atom and volumes by 1.5% on average. Its competing phases and elements may have used any of our builds. Put on one zero, their energies agreed within 0.13 meV per atom in nine of ten, but about one magnetic run in fifty ended in another state."}, "notes": ["A learned potential took the relaxation's first steps, and DFT finished it. No distortion of lower symmetry was looked for, except any that an order of spins or orbitals brings, so the crystal may be unstable against one.", "The hull is built from a list of measured and predicted phases of these elements, in the same method. Most of those were relaxed by a learned potential and then loosely by DFT, which in a few left the potential's cell as it was.", "In our tests the cohesive energies of 22 transition metals missed by 0.4 eV per atom on average, and a compound carries its elements' errors in proportion.", "The states at the Fermi level are averaged over about 0.1 eV.", "A label such as Cu1 counts that element's sites, in the structure's order.", "The formation energy is relative to fcc Cu, fcc Ag and tetragonal In.", "Our list of phases has no other structure of this formula, so none was compared."], "values": {"formation_energy_eV_per_atom": 0.038, "energy_above_hull_meV_per_atom": 78, "cohesive_energy_eV_per_atom": 3.23, "band_gap_eV": 0.0, "states_at_fermi_level_per_eV_per_atom": 0.25, "unenhanced_sommerfeld_coefficient_mJ_per_K2_per_mol_of_atoms": 0.58, "density_g_per_cm3": 9.46, "volume_Å3_per_atom": 15.36, "magnetic_order": "none", "dimensions_of_bonding": 3, "is_polar": true, "nearest_neighbours_Å": {"Cu–Cu": 2.52, "Cu–In": 2.73, "Cu–Ag": 2.74}, "neighbours": {"Cu1": "4 Cu (2 at 2.52 and 2 at 3.18 Å), 4 Ag at 2.74 Å and 4 In (2 at 2.78 and 2 at 2.92 Å)", "Cu2": "4 Cu (2 at 2.52 and 2 at 3.18 Å), 4 In at 2.73 Å and 4 Ag (2 at 2.76 and 2 at 2.95 Å)", "Ag": "8 Cu (4 at 2.74, 2 at 2.76 and 2 at 2.95 Å) and 4 In at 2.86 Å [cuboctahedron]", "In": "8 Cu (4 at 2.73, 2 at 2.78 and 2 at 2.92 Å) and 4 Ag at 2.86 Å [cuboctahedron]"}, "shortest_distances_of_other_pairs_Å": {"Ag–Ag": 3.47, "In–In": 3.47}, "lowest_mixture_of_other_formulas": [{"formula": "Cu7In3", "space_group": "P-1", "share_of_atoms": 0.556, "formation_energy_eV_per_atom": -0.038, "structure_is_from": "the Materials Project"}, {"formula": "Ag3In", "space_group": "Pmmn", "share_of_atoms": 0.333, "formation_energy_eV_per_atom": -0.054, "structure_is_by_analogy": true}, {"formula": "Cu", "share_of_atoms": 0.111}], "energy_above_that_mixture_meV_per_atom": 78}, "structure": {"cell": {"a": 3.468, "b": 4.209, "c": 8.416}, "sites": [["Cu", "2a", 0, 0, 0], ["Cu", "2b", 0, 0.5, 0.2835], ["Ag", "2a", 0, 0, 0.5284], ["In", "2b", 0, 0.5, 0.7587]], "relaxed_in": "r²SCAN", "before_relaxation": {"source": "a calculated one from the Alexandria database", "space_group": "Imm2", "cell": {"a": 3.432, "b": 4.312, "c": 8.642}, "sites": [["Cu", "2a", 0, 0, 0], ["Cu", "2b", 0, 0.5, 0.2836], ["Ag", "2a", 0, 0, 0.5294], ["In", "2b", 0, 0.5, 0.7582]]}}, "notes_on_the_results": {"notes": ["No lower state came from starting with parallel spins."]}, "run_times": {"relaxation_and_ground_state": ["The learned potential PET-MAD, first guess at the structure, which DFT may not use (4 atoms): 13 s on 4 vCPUs (AMD EPYC).", "r²SCAN single point, 4 runs (4 atoms): from 10 s (512 k-points, light settings) to 22 s (512 k-points, spin-polarised, light settings) on 4 vCPUs (Intel Xeon), summing to 67 s.", "r²SCAN relaxation (4 atoms, 648 k-points, 6 steps): 33 s on 4 vCPUs (Intel Xeon).", "r²SCAN relaxation (4 atoms, 3,456 k-points, 10 steps): 40 s on 16 vCPUs (Intel Xeon).", "r²SCAN single point with band energies (4 atoms, 768 k-points, bands at 503 k-points): 50 s on 4 vCPUs (Intel Xeon).", "Together these used 22 vCPU-minutes."]}}